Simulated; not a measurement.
{"formula": "Hf2TiTe4", "space_group": "C2/m", "property": "orbital make-up of the electronic states", "method": {"name": "r²SCAN+rVV10, with Löwdin's projections of the states", "program": "our DFT code", "known_error": "In our tests on 61 crystals, our DFT code and VASP agreed within 0.05 eV on a centre and 1 point on a share nine times in ten, but another choice of orbitals often changes a share by 10 to 60% of itself, and typically moves a centre by 0.1 eV, or by 0.3 for an early metal's d and 0.7 for a metal's p."}, "notes": ["Our DFT code projects the states on free atoms' orbitals, made orthogonal by Löwdin's method, and our own script averages over energy, so counts and shares are approximate.", "A shell's centre is the mean energy of the middle 80% of its filled states, over all its element's atoms, and its marks are the means around their 10% and 90% points. Its count includes its share of the bonds, so a formally empty shell has one too.", "Energies are from the Fermi level, and states are counted down to −17 eV. A shell may have gaps between its marks, so its centre is a mean and needn't be a level. Weight in a distant band can pull a mark far out, and the centre too.", "Densities of states are of both spins, and are converged to about 5%, except beside narrow peaks and in dips. Those at the Fermi level are averaged over about 0.1 eV, so beside a steep edge they take in its tail.", "The rest of the states lies in shells that aren't named, such as most elements' outer s, or in no orbital, as between the atoms. Most metals' empty p shells aren't projected on, so their neighbours' counts and shares take in part of that weight.", "These states are calculated without spin–orbit coupling, which would split Hf 5d and Te 5p.", "The remaining notes are on the crystal's structure and ground state.", "r²SCAN+rVV10 can give a metal moments that are too large, or that the real one lacks, and can choose the wrong order."], "values": {"filled_shells": {"Hf 5d": {"electrons_per_atom": 3.1, "centre_eV": -2.87, "lower_mark_eV": null, "upper_mark_eV": -0.3}, "Ti 3d": {"electrons_per_atom": 3.0, "centre_eV": -1.61, "lower_mark_eV": -5.1, "upper_mark_eV": -0.2}, "Te 5s": {"electrons_per_atom": 1.7, "centre_eV": -12.07, "lower_mark_eV": -12.9, "upper_mark_eV": -9.8}, "Te 5p": {"electrons_per_atom": 4.4, "centre_eV": -3.76, "lower_mark_eV": -5.6, "upper_mark_eV": -2.1}}, "states_at_the_fermi_level_per_eV_per_atom": 0.54, "mean_states_per_eV_per_atom_in_ranges_from_the_fermi_level": {"−1.5 to 0 eV": 0.4, "−0.3 to 0 eV": 0.64, "0 to 0.3 eV": 0.43, "0 to 1.5 eV": 0.63}, "shares_at_the_fermi_level_percent": {"Hf 5d": 48, "Ti 3d": 35, "Te 5p": 12, "the rest": 4}, "states_at_the_fermi_level_per_eV_per_atom_of_its_element": {"Hf 5d": 0.91, "Ti 3d": 1.33, "Te 5s": 0.004, "Te 5p": 0.11}}, "structure": {"cell": {"a": 14.995, "b": 3.871, "c": 6.999, "beta": 116.77}, "sites": [["Hf", "4i", 0.2518, 0, 0.2913], ["Ti", "2a", 0, 0, 0], ["Te", "4i", 0.106, 0, 0.4452], ["Te", "4i", 0.369, 0, 0.0384]], "relaxed_in": "r²SCAN+rVV10", "starting_structure": "a calculated one from the Alexandria database"}, "ground_state": {"method": "r²SCAN+rVV10", "program": "our DFT code", "energy_above_hull_meV_per_atom": 6, "magnetic_order": "antiferromagnetic"}, "notes_on_the_results": {"notes": ["Part of Hf 5d lies far down, among the s bands, which pull its lower mark down to −8.5 eV, so that isn't given as a value.", "Within 1.5 eV of the Fermi level the density of states, per eV and atom and averaged over about 0.1 eV, is highest (0.97) at −0.35 eV. It stays above half of that from −0.68 to +0.08 eV. Within 1.5 eV of the Fermi level it is lowest (0.060) at −1.20 eV."]}, "run_times": {"this_property": ["Our DFT code, r²SCAN+rVV10 single point with density of states (14 atoms, 10×10×10 k-mesh, 18×18×18 k-mesh for the density of states, spin-polarised): 11 min on 16 vCPUs (AMD EPYC)."]}}